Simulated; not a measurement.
{"material": "amorphous SiO₂/largely crystalline HfO₂ with an oxide layer of 75% Dy and 25% B", "family": "dipole layers between amorphous silica and largely crystalline hafnia", "design": {"dopant": "Dy", "codopant": "B", "share": 25}, "added_cations_1e14_per_cm2": {"B": 1.81, "Dy": 5.44}, "method": "Learned potentials made this structure. NEP89 quenched the two films, and PET-MAD relaxed them, and then, with every mass set to 25 u, melted the middle of the stack at 5000 K, held it at 3200 K for 4.5 ps, cooled it to 1400 K in 9 ps and then to 100 K, and relaxed it. r²SCAN in our DFT code at 500 eV (PAW, Γ point, dipole correction) then relaxed it for up to 12 steps, towards 0.12 eV/Å. Atoms tagged 0 stayed where the potentials put them, and those tagged 2 moved as one body. The undoped stacks' and crystalline oxides' values were calculated beforehand in our DFT code, with the same PAW files. A threshold shift is the vacuum step of a blank, which is the same stack with a layer of HfO₂, less this stack's. The learned potential is poor for open 4f shells, so it melted Y in place of Dy, and only the DFT relaxation tells the two apart. There Dy is trivalent, with its 4f electrons held in the core, so their levels are left out of the gap.", "check_against_measurements": "This method missed its check: for six elements, differences between mean shifts were 0.32 V off, where 0.25 was allowed and predicting no change gives 0.44. That supports a large change's direction, and not its size. The other quantities are unchecked. No measured shift was compared for B. Measured with Dy alone, in other stacks: about −0.25 V from a 1 nm cap, of which an unknown share reached the interface (Van Elshocht et al., Journal of Vacuum Science and Technology B 27, 209, 2009).", "limits": "There is no silicon channel, gate metal or fixed charge, and the layer was put at the interface by hand. The potentials have no explicit long-range electrostatics. PET-MAD's energies favour large dipoles more than r²SCAN's do, so it probably exaggerates differences between layers. The slab's free faces can set its gap. The melt's height is fixed by an assumed volume for each oxide, which the added thickness mostly repeats.", "note": "This is one small glass. Its step scatters from glass to glass by 0.6 to 1.2 V, depending on the layer, so only the mean of many is a prediction. A state's shares are as our DFT code divides it among the atoms, and another division would give other shares.", "caution": "Some of these results are doubtful; see the notes after them.", "zero_of_the_shifts": "The blank only adds HfO₂ to HfO₂, which should shift nothing, yet its vacuum step lies 0.26 ± 0.05 V from that of the stack with no layer, for an unknown cause. So the zero of these shifts is unsure by about that much, and those from the blank were mostly more negative than the measured ones. This layer's mean shift is negative from the blank and positive from the stack with no layer, so the calculation doesn't show which way it moves a threshold.", "threshold_shift_of_all_cells_V": {"mean": -0.259, "standard_error": 0.069, "cells": 128, "mean_from_the_stack_with_no_layer": 0.006}, "r2SCAN": {"vacuum_step_hafnia_less_silica_eV": -2.916, "slab_gap_eV": 3.518, "highest_filled_state_shares": {"Si": 0.03, "O": 0.96, "Hf": 0.0, "B": 0.0, "Dy": 0.01}, "lowest_empty_state_shares": {"Si": 0.0, "O": 0.4, "Hf": 0.6, "B": 0.0, "Dy": 0.0}, "threshold_shift_V": 1.222, "largest_force_left_eV_per_angstrom": 0.116, "dopants": {"B": {"effective_coordination_number": 2.9, "oxygen_bond_angstrom": 1.373, "share_of_its_oxygens_on_Si": 0.17, "share_of_its_oxygens_on_Hf": 0.5}, "Dy": {"effective_coordination_number": 5.58, "oxygen_bond_angstrom": 2.265, "share_of_its_oxygens_on_Si": 0.38, "share_of_its_oxygens_on_Hf": 0.55}}, "Si_O_Si_bridges": 43, "oxygens_on_one_Si": 10, "O_O_bonds": 0}, "structure_from_the_learned_potentials": {"cell_angstrom": [10.5, 10.5, 29.0], "elements": "Si O O O O O Si O O O O O Si Si O Si O O O Si O O O Si O Si Si Si O O Si Si O Si Si Si O O O Si Si O Si O O Si O O O O O Si O Si O O O O Si O Si O Si O O O O O O O O O O O O O O O Hf Hf O O O O O Hf Hf Hf Hf O O O O O O O Hf O Hf Hf O Hf O Hf Hf O O O O O Hf O O O O O O Hf O O O Hf O O Hf Hf O Hf O O Hf O Hf Hf O Hf O O O O O O Hf Hf B O Dy Dy O O Dy O O O O Dy Dy O O O O Dy O B", "tags": "11011111001111111000010010000111011000100000100000101010101000101110011111122212122121211121221121222221222111211212211212111112221221221112221111111111111111111111", "positions_angstrom": [[9.637, 2.059, 11.868], [2.586, 7.414, 13.387], [5.498, 1.942, 7.754], [6.316, 6.278, 10.554], [0.003, 2.39, 15.214], [3.966, 7.674, 9.699], [2.586, 6.898, 9.402], [10.222, 0.617, 12.383], [8.62, 5.064, 6.654], [3.021, 6.167, 7.96], [2.108, 0.879, 11.481], [3.862, 3.03, 12.125], [5.379, 7.627, 10.46], [4.409, 3.762, 13.516], [4.954, 5.336, 13.271], [8.068, 8.362, 12.575], [8.514, 7.686, 11.148], [2.45, 4.68, 5.751], [6.457, 4.384, 7.983], [3.416, 8.642, 6.215], [3.221, 0.674, 7.394], [8.414, 5.948, 9.074], [1.993, 8.897, 7.011], [6.089, 3.212, 6.932], [8.595, 5.093, 11.507], [8.752, 9.887, 7.276], [2.376, 6.126, 6.446], [6.188, 8.374, 7.766], [5.011, 3.895, 5.928], [3.946, 1.62, 9.884], [1.579, 7.227, 12.16], [3.609, 1.524, 11.501], [9.232, 0.253, 5.977], [7.969, 6.26, 10.59], [9.844, 4.956, 12.554], [0.744, 7.982, 7.538], [3.233, 3.182, 7.747], [9.786, 8.64, 7.449], [1.183, 7.659, 9.054], [7.53, 5.58, 7.77], [8.826, 3.444, 6.556], [0.48, 1.343, 7.594], [0.002, 1.269, 6.035], [3.533, 9.895, 5.185], [2.23, 6.369, 10.891], [3.462, 3.5, 6.148], [7.404, 2.807, 6.084], [4.726, 8.61, 7.148], [8.807, 0.345, 8.596], [3.287, 2.171, 5.241], [5.012, 7.818, 12.065], [3.953, 1.818, 8.296], [8.198, 2.159, 12.659], [2.821, 0.724, 5.788], [0.327, 6.232, 12.487], [9.991, 2.781, 5.628], [3.122, 3.791, 14.515], [9.069, 2.975, 8.098], [5.519, 6.836, 13.294], [6.768, 6.92, 7.348], [9.789, 1.638, 8.655], [0.836, 6.633, 6.608], [1.146, 10.356, 12.316], [7.237, 9.408, 7.102], [4.498, 0.515, 12.402], [9.917, 1.956, 10.24], [1.676, 10.35, 13.861], [3.229, 7.18, 5.534], [1.272, 0.677, 5.274], [10.439, 3.452, 12.299], [7.153, 7.0, 13.249], [6.206, 8.58, 9.398], [1.362, 5.504, 16.251], [8.904, 5.288, 20.123], [9.055, 1.759, 20.054], [10.092, 5.326, 23.766], [2.034, 5.332, 23.805], [7.602, 3.584, 21.997], [2.56, 1.804, 18.354], [0.886, 0.077, 23.386], [6.665, 0.334, 18.614], [10.129, 3.576, 21.808], [2.036, 8.826, 23.805], [9.09, 8.518, 13.779], [4.836, 5.338, 23.747], [10.398, 0.081, 19.68], [3.467, 8.831, 22.271], [10.445, 3.517, 19.662], [1.544, 3.439, 15.7], [3.682, 7.231, 18.116], [4.838, 1.838, 23.749], [1.262, 3.418, 17.926], [10.128, 7.078, 21.809], [4.877, 7.083, 21.788], [0.887, 5.356, 19.798], [6.708, 3.19, 18.744], [8.72, 5.334, 22.293], [5.25, 7.596, 14.773], [8.719, 1.834, 22.293], [0.887, 7.079, 23.388], [7.605, 7.086, 21.998], [6.127, 0.086, 23.38], [4.836, 8.836, 23.745], [2.401, 8.895, 18.19], [0.888, 3.578, 23.388], [2.348, 0.078, 21.987], [4.876, 3.581, 21.792], [3.75, 0.026, 18.212], [8.673, 7.06, 18.187], [3.744, 5.332, 20.177], [6.129, 3.585, 23.38], [9.232, 5.021, 14.061], [3.704, 8.854, 20.165], [7.276, 5.336, 23.81], [4.097, 1.82, 20.067], [2.351, 3.581, 21.99], [10.092, 8.834, 23.765], [7.761, 8.956, 18.282], [5.573, 9.899, 15.007], [2.038, 1.828, 23.805], [6.188, 8.572, 19.47], [6.129, 7.086, 23.377], [6.082, 5.589, 19.182], [0.955, 8.77, 19.776], [4.856, 7.093, 19.7], [7.811, 5.063, 18.262], [1.163, 1.831, 19.938], [3.468, 1.831, 22.273], [7.279, 1.837, 23.815], [7.601, 0.088, 21.999], [5.032, 3.721, 19.65], [7.276, 8.837, 23.811], [3.467, 5.333, 22.273], [5.032, 10.425, 19.69], [2.348, 7.081, 21.986], [8.719, 8.837, 22.291], [8.917, 8.881, 20.088], [9.148, 10.444, 17.953], [3.811, 3.534, 18.138], [4.875, 0.084, 21.792], [10.096, 1.828, 23.761], [10.127, 0.074, 21.806], [10.22, 7.067, 19.651], [7.993, 1.768, 18.01], [0.771, 6.718, 16.548], [7.627, 5.092, 16.299], [2.433, 5.34, 18.278], [8.571, 6.885, 15.161], [9.167, 3.532, 18.088], [7.726, 1.75, 16.113], [7.948, 3.373, 14.748], [6.965, 8.409, 16.353], [1.021, 7.171, 17.89], [7.157, 9.628, 12.325], [10.482, 7.462, 15.812], [6.399, 0.786, 13.359], [3.416, 9.124, 14.331], [5.755, 2.972, 14.033], [1.179, 0.165, 18.062], [2.332, 9.149, 16.225], [1.132, 8.805, 11.766], [0.707, 0.27, 15.779], [2.354, 1.703, 16.32], [5.99, 8.687, 15.407]]}, "structure_after_r2SCAN": {"cell_angstrom": [10.5, 10.5, 29.0], "elements": "Si O O O O O Si O O O O O Si Si O Si O O O Si O O O Si O Si Si Si O O Si Si O Si Si Si O O O Si Si O Si O O Si O O O O O Si O Si O O O O Si O Si O Si O O O O O O O O O O O O O O O Hf Hf O O O O O Hf Hf Hf Hf O O O O O O O Hf O Hf Hf O Hf O Hf Hf O O O O O Hf O O O O O O Hf O O O Hf O O Hf Hf O Hf O O Hf O Hf Hf O Hf O O O O O O Hf Hf B O Dy Dy O O Dy O O O O Dy Dy O O O O Dy O B", "tags": "11011111001111111000010010000111011000100000100000101010101000101110011111122212122121211121221121222221222111211212211212111112221221221112221111111111111111111111", "positions_angstrom": [[9.706, 1.836, 11.818], [2.644, 7.101, 13.207], [5.498, 1.942, 7.754], [6.37, 6.197, 10.568], [-0.04, 1.777, 15.023], [3.941, 7.6, 9.807], [2.577, 6.844, 9.377], [10.273, 0.349, 12.194], [8.62, 5.064, 6.654], [3.021, 6.167, 7.96], [2.176, 0.568, 11.279], [3.82, 2.774, 12.056], [5.406, 7.534, 10.459], [4.439, 3.514, 13.39], [5.027, 5.063, 13.097], [8.132, 8.191, 12.553], [8.648, 7.481, 11.179], [2.45, 4.68, 5.751], [6.457, 4.384, 7.983], [3.416, 8.642, 6.215], [3.221, 0.674, 7.394], [8.45, 5.903, 9.057], [1.993, 8.897, 7.011], [6.089, 3.212, 6.932], [8.629, 4.857, 11.429], [8.752, 9.887, 7.276], [2.376, 6.126, 6.446], [6.188, 8.374, 7.766], [5.011, 3.895, 5.928], [4.036, 1.483, 9.852], [1.59, 6.949, 12.035], [3.651, 1.268, 11.424], [9.232, 0.253, 5.977], [8.028, 6.108, 10.583], [9.885, 4.704, 12.467], [0.744, 7.982, 7.538], [3.233, 3.182, 7.747], [9.786, 8.64, 7.449], [1.204, 7.661, 9.05], [7.53, 5.58, 7.77], [8.826, 3.444, 6.556], [0.48, 1.343, 7.594], [0.002, 1.269, 6.035], [3.533, 9.895, 5.185], [2.177, 6.092, 10.745], [3.462, 3.5, 6.148], [7.404, 2.807, 6.084], [4.726, 8.61, 7.148], [8.807, 0.345, 8.596], [3.287, 2.171, 5.241], [5.072, 7.668, 12.094], [3.953, 1.818, 8.296], [8.258, 1.911, 12.565], [2.821, 0.724, 5.788], [0.332, 5.991, 12.409], [9.991, 2.781, 5.628], [3.205, 3.544, 14.437], [9.069, 2.975, 8.098], [5.594, 6.555, 13.208], [6.768, 6.92, 7.348], [9.789, 1.638, 8.655], [0.836, 6.633, 6.608], [1.184, 10.067, 12.096], [7.237, 9.408, 7.102], [4.523, 0.265, 12.37], [9.995, 1.925, 10.218], [1.766, 10.031, 13.603], [3.229, 7.18, 5.534], [1.272, 0.677, 5.274], [10.533, 3.203, 12.319], [7.228, 6.792, 13.208], [6.195, 8.514, 9.41], [1.27, 5.007, 15.855], [9.186, 4.81, 19.687], [9.31, 1.287, 19.601], [10.368, 4.837, 23.307], [2.311, 4.843, 23.346], [7.879, 3.095, 21.538], [2.803, 1.307, 17.846], [1.163, -0.413, 22.927], [6.962, -0.125, 18.28], [10.405, 3.086, 21.349], [2.312, 8.336, 23.346], [9.104, 8.397, 13.795], [5.112, 4.849, 23.288], [10.65, -0.384, 19.231], [3.743, 8.342, 21.812], [10.686, 3.035, 19.19], [1.492, 2.913, 15.35], [3.946, 6.737, 17.638], [5.114, 1.348, 23.29], [1.472, 2.932, 17.474], [10.405, 6.589, 21.35], [5.154, 6.594, 21.329], [1.155, 4.869, 19.278], [6.952, 2.708, 18.346], [8.996, 4.844, 21.834], [5.251, 7.224, 14.694], [8.995, 1.345, 21.834], [1.163, 6.589, 22.928], [7.881, 6.596, 21.538], [6.404, -0.403, 22.921], [5.112, 8.346, 23.286], [2.664, 8.41, 17.728], [1.164, 3.088, 22.928], [2.625, -0.411, 21.528], [5.152, 3.092, 21.333], [4.024, -0.442, 17.737], [8.938, 6.603, 17.73], [3.945, 4.846, 19.698], [6.405, 3.096, 22.921], [9.281, 4.738, 13.968], [3.942, 8.37, 19.708], [7.552, 4.846, 23.351], [4.334, 1.329, 19.627], [2.627, 3.092, 21.531], [10.368, 8.345, 23.306], [7.996, 8.517, 17.934], [5.662, 9.518, 14.84], [2.314, 1.338, 23.346], [6.412, 8.089, 19.062], [6.405, 6.596, 22.918], [6.318, 5.088, 18.846], [1.197, 8.291, 19.352], [5.072, 6.6, 19.243], [8.018, 4.586, 17.917], [1.414, 1.363, 19.468], [3.744, 1.341, 21.814], [7.555, 1.348, 23.356], [7.877, -0.402, 21.54], [5.242, 3.229, 19.196], [7.552, 8.348, 23.352], [3.743, 4.844, 21.814], [5.266, 9.945, 19.238], [2.624, 6.592, 21.527], [8.995, 8.347, 21.832], [9.174, 8.421, 19.655], [9.395, 10.002, 17.45], [4.046, 3.031, 17.673], [5.152, -0.405, 21.333], [10.372, 1.338, 23.302], [10.403, -0.415, 21.347], [10.515, 6.59, 19.184], [8.205, 1.303, 17.508], [0.911, 6.304, 16.124], [7.609, 4.765, 16.027], [2.679, 4.856, 17.709], [8.702, 6.585, 15.046], [9.377, 3.06, 17.607], [7.628, 1.308, 15.676], [7.904, 3.118, 14.513], [7.062, 8.011, 16.127], [1.294, 6.724, 17.446], [7.2, 9.415, 12.223], [10.7, 7.175, 15.437], [6.484, 0.523, 13.369], [3.596, 8.882, 13.884], [5.788, 2.717, 13.859], [1.432, -0.341, 17.658], [2.559, 8.712, 15.819], [1.136, 8.51, 11.606], [0.723, -0.342, 15.47], [2.447, 1.213, 15.864], [6.026, 8.295, 15.252]]}, "notes_on_the_results": {"known_limit": "Where our DFT code holds a lanthanide's 4f shell in the core, it uses pslibrary's PAW files with an added f projector. That projector was set by agreement with VASP, so a repeat in VASP isn't wholly independent. "}, "run_times": ["melt and quench of 2 cells with the learned potential PET-MAD, 64 runs (164 atoms): 3,274 to 5,510 s each on 4 vCPUs (AMD EPYC).", "r²SCAN relaxation in our DFT code, 128 runs (164 atoms): 138 to 979 s each on 16 vCPUs (AMD EPYC, Intel Xeon).", "HSE06 single point in our DFT code, 4 runs (164 atoms): 504 to 807 s each on 16 vCPUs (AMD EPYC)."]}